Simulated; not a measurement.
{"formula": "Ba2AgP3", "space_group": "Fmmm", "property": "band gap", "method": {"name": "HSE06, without phonons or spin–orbit coupling", "program": "dft", "known_error": "In our tests HSE06 closed several narrow gaps, of up to 0.3 eV, and an optical one of 0.75 eV. A zero can also be false where the real crystal has a lower symmetry."}, "caution": "The crystal's structure or ground state is in some doubt; see the notes after the results.", "structure": {"cell": {"a": 8.765, "b": 9.543, "c": 15.084}, "sites": [["Ba", "8f", 0.25, 0.25, 0.25], ["Ba", "8g", 0.2142, 0, 0], ["Ag", "8i", 0, 0, 0.3379], ["P", "8i", 0, 0, 0.1785], ["P", "16m", 0, 0.2118, 0.4296]], "relaxed_in": "r²SCAN+rVV10", "starting_structure": "a guess, made by putting other elements into a known structure and scaling its cell"}, "values": {"band_gap_eV": 0.0, "sizes_of_the_largest_moments_within_atomic_spheres_μB": {"P": 0.19}}, "ground_state": {"method": "r²SCAN+rVV10", "program": "dft", "energy_above_hull_meV_per_atom": 149, "band_gap_eV": 0.0, "magnetic_order": "ferromagnetic", "kind_of_order_is_decided_in_this_method": false}, "notes_on_the_results": {"notes": ["Neither spin has a gap at the Fermi level in HSE06.", "The remaining notes are on the crystal's structure and ground state.", "The magnetic order is undecided, since a rougher run with opposed spins, which are slight within the atomic spheres, ended near or below parallel spins and wasn't followed up. DFT often gives a metal weak moments that the real one lacks, so this one's may not be real."]}, "run_times": {"this_property": ["HSE06 single point with band energies (12 atoms, 45 k-points, bands at 11 k-points, spin-polarised): 64 s on 16 vCPUs (AMD EPYC)."]}}